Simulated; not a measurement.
{"material": "amorphous Y₀.₆Ca₀.₄O₁.₃ on GaN", "family": "amorphous insulators on GaN and silicon carbide", "design": {"channel": "GaN", "host": "Y", "guest": "Ca", "share": 0.4, "nitrogen": 0}, "what": "one periodic stack of amorphous Y₀.₆Ca₀.₄O₁.₃ and GaN(0001), with two interfaces", "formula": "Ca19Ga120Y28H18N120O70", "method": "Quenched from the melt with the learned potential PET-MAD, and partly relaxed in r²SCAN with the channel's inner planes held. The barriers use this stack's line-up, HSE06 edges for the channel, and dielectric-dependent PBE0 edges for the vibrating glass. The channel is two mirrored halves, whose backs are capped with hydrogen and face each other across a gap.", "check_against_measurements": {"summary": "Barriers for holes were compared with 18 photoemission values from three groups, mostly of simple oxides on GaN. A change of insulator within one group's values was 0.63 eV off, against 1.03 eV for predicting no change, but among the metal oxides alone it was hardly better than predicting no change. Barriers for electrons failed the same check (1.6 eV off, no better than no change), and oxynitrides, the interface's own dipole and the other properties are unchecked.", "properties": {"barrier for holes": {"bar": "missed, with an error in a change of 0.63 eV, where 0.5 was allowed and predicting no change gives 1.03", "least_change_taken_as_resolved": "0.65 eV"}}, "failed": {"barrier for electrons": "an error in a change of 1.63 eV, against a bar of 0.50 and 1.60 for predicting no change"}}, "known_limit": "Against 12 measured cases on GaN and SiC, ten of this method's conduction edges were within about 0.8 eV, as often high as low. MgO's was about 3 eV too low, and that of an oxide of Al and Ti 1.5 eV too high. So a change in the barrier for electrons between insulators was no better than predicting none.", "caveats": ["By our own rule, a cell is partly crystallised if its cations' strongest Bragg peak is over half a perfect crystal's. Glassy ones have 0.15 to 0.4 of it, and some lie between.", "The hybrid's gaps of these glasses can miss those of real films by about 2 eV either way. Silica's is 9.9 eV against a measured 8.9 (Afanas'ev and Stesmans, 2000), and MgO's barriers on GaN are 2.3 eV for holes and 0.1 for electrons, against a measured 1.2 and 2.8 (Supardan and colleagues, 2019)."], "quench_ps": 14.1, "partly_crystallised": false, "strongest_bragg_peak_of_the_cations": 0.476, "barriers_ev": {"electrons": 0.897, "holes": 1.307}, "r2scan_gap_at_one_k_point_ev": 2.179, "largest_force_left_ev_angstrom": 0.108, "structure_from_learned_potential": {"lattice_angstrom": [[9.567, 5.524, 0.0], [-9.567, 5.524, 0.0], [0.0, 0.0, 48.656]], "sites_fractional": [["Ga", 0.9992, 0.5021, 0.5665], ["Ga", 0.1778, 0.8381, 0.5786], ["Ga", 0.9944, 0.9889, 0.5762], ["Ga", 0.1651, 0.3285, 0.5773], ["Ga", 0.3289, 0.6538, 0.576], ["Ga", 0.3316, 0.1767, 0.5779], ["Ga", 0.5185, 0.5044, 0.5778], ["Ga", 0.6573, 0.8354, 0.5764], ["Ga", 0.4994, 0.0037, 0.576], ["Ga", 0.6797, 0.3302, 0.577], ["Ga", 0.8427, 0.6686, 0.5767], ["Ga", 0.8363, 0.162, 0.579], ["N", 0.1696, 0.6677, 0.5628], ["N", 0.3348, 0.0091, 0.5638], ["N", 0.1588, 0.1618, 0.5633], ["N", 0.3396, 0.4914, 0.5642], ["N", 0.489, 0.8292, 0.563], ["N", 0.5104, 0.334, 0.5647], ["N", 0.6753, 0.6746, 0.5639], ["N", 0.8308, 0.9966, 0.5636], ["N", 0.6724, 0.1621, 0.5631], ["N", 0.8327, 0.5013, 0.5611], ["N", 0.0094, 0.8316, 0.5632], ["N", 0.0002, 0.3333, 0.5636], ["Ga", 0.1699, 0.6703, 0.5222], ["Ga", 0.3334, 0.0017, 0.5239], ["Ga", 0.1658, 0.1654, 0.5235], ["Ga", 0.3346, 0.4983, 0.5238], ["Ga", 0.4991, 0.8334, 0.5232], ["Ga", 0.501, 0.3331, 0.5241], ["Ga", 0.6676, 0.6679, 0.5237], ["Ga", 0.8329, 0.9995, 0.5236], ["Ga", 0.6676, 0.1659, 0.5235], ["Ga", 0.8303, 0.5002, 0.5215], ["Ga", 0.0016, 0.8332, 0.5235], ["Ga", 0.9996, 0.33, 0.5226], ["N", 0.0, 0.5, 0.5101], ["N", 0.1667, 0.8333, 0.5101], ["N", 0.0, 0.0, 0.5101], ["N", 0.1667, 0.3333, 0.5101], ["N", 0.3333, 0.6667, 0.5101], ["N", 0.3333, 0.1667, 0.5101], ["N", 0.5, 0.5, 0.5101], ["N", 0.6667, 0.8333, 0.5101], ["N", 0.5, 0.0, 0.5101], ["N", 0.6667, 0.3333, 0.5101], ["N", 0.8333, 0.6667, 0.5101], ["N", 0.8333, 0.1667, 0.5101], ["Ga", 0.0, 0.5, 0.4699], ["Ga", 0.1667, 0.8333, 0.4699], ["Ga", 0.0, 0.0, 0.4699], ["Ga", 0.1667, 0.3333, 0.4699], ["Ga", 0.3333, 0.6667, 0.4699], ["Ga", 0.3333, 0.1667, 0.4699], ["Ga", 0.5, 0.5, 0.4699], ["Ga", 0.6667, 0.8333, 0.4699], ["Ga", 0.5, 0.0, 0.4699], ["Ga", 0.6667, 0.3333, 0.4699], ["Ga", 0.8333, 0.6667, 0.4699], ["Ga", 0.8333, 0.1667, 0.4699], ["N", 0.1667, 0.6667, 0.4567], ["N", 0.3333, 1.0, 0.4567], ["N", 0.1667, 0.1667, 0.4567], ["N", 0.3333, 0.5, 0.4567], ["N", 0.5, 0.8333, 0.4567], ["N", 0.5, 0.3333, 0.4567], ["N", 0.6667, 0.6667, 0.4567], ["N", 0.8333, 1.0, 0.4567], ["N", 0.6667, 0.1667, 0.4567], ["N", 0.8333, 0.5, 0.4567], ["N", 0.0, 0.8333, 0.4567], ["N", 1.0, 0.3333, 0.4567], ["Ga", 0.1667, 0.6667, 0.4165], ["Ga", 0.3333, 1.0, 0.4165], ["Ga", 0.1667, 0.1667, 0.4165], ["Ga", 0.3333, 0.5, 0.4165], ["Ga", 0.5, 0.8333, 0.4165], ["Ga", 0.5, 0.3333, 0.4165], ["Ga", 0.6667, 0.6667, 0.4165], ["Ga", 0.8333, 1.0, 0.4165], ["Ga", 0.6667, 0.1667, 0.4165], ["Ga", 0.8333, 0.5, 0.4165], ["Ga", 0.0, 0.8333, 0.4165], ["Ga", 1.0, 0.3333, 0.4165], ["N", 0.0, 0.5, 0.4034], ["N", 0.1667, 0.8333, 0.4034], ["N", 0.0, 0.0, 0.4034], ["N", 0.1667, 0.3333, 0.4034], ["N", 0.3333, 0.6667, 0.4034], ["N", 0.3333, 0.1667, 0.4034], ["N", 0.5, 0.5, 0.4034], ["N", 0.6667, 0.8333, 0.4034], ["N", 0.5, 0.0, 0.4034], ["N", 0.6667, 0.3333, 0.4034], ["N", 0.8333, 0.6667, 0.4034], ["N", 0.8333, 0.1667, 0.4034], ["Ga", 0.0, 0.5, 0.3631], ["Ga", 0.1667, 0.8333, 0.3631], ["Ga", 0.0, 0.0, 0.3631], ["Ga", 0.1667, 0.3333, 0.3631], ["Ga", 0.3333, 0.6667, 0.3631], ["Ga", 0.3333, 0.1667, 0.3631], ["Ga", 0.5, 0.5, 0.3631], ["Ga", 0.6667, 0.8333, 0.3631], ["Ga", 0.5, 0.0, 0.3631], ["Ga", 0.6667, 0.3333, 0.3631], ["Ga", 0.8333, 0.6667, 0.3631], ["Ga", 0.8333, 0.1667, 0.3631], ["N", 0.1667, 0.6667, 0.35], ["N", 0.3333, 1.0, 0.35], ["N", 0.1667, 0.1667, 0.35], ["N", 0.3333, 0.5, 0.35], ["N", 0.5, 0.8333, 0.35], ["N", 0.5, 0.3333, 0.35], ["N", 0.6667, 0.6667, 0.35], ["N", 0.8333, 1.0, 0.35], ["N", 0.6667, 0.1667, 0.35], ["N", 0.8333, 0.5, 0.35], ["N", 0.0, 0.8333, 0.35], ["N", 1.0, 0.3333, 0.35], ["H", 0.3333, 1.0, 0.329], ["H", 0.1667, 0.1667, 0.329], ["H", 0.3333, 0.5, 0.329], ["H", 0.5, 0.8333, 0.329], ["H", 0.6667, 0.6667, 0.329], ["H", 0.6667, 0.1667, 0.329], ["H", 0.8333, 0.5, 0.329], ["H", 0.0, 0.8333, 0.329], ["H", 1.0, 0.3333, 0.329], ["Ga", 0.9968, 0.505, 0.001], ["Ga", 0.1763, 0.8348, 0.9995], ["Ga", 0.9944, 0.9924, 0.0001], ["Ga", 0.1737, 0.3368, 0.9992], ["Ga", 0.3293, 0.6579, 0.9989], ["Ga", 0.3328, 0.1659, 0.0], ["Ga", 0.508, 0.5047, 0.9987], ["Ga", 0.667, 0.8346, 0.0076], ["Ga", 0.5069, 0.0037, 0.9964], ["Ga", 0.6636, 0.3267, 0.0], ["Ga", 0.8374, 0.6685, 0.9986], ["Ga", 0.8442, 0.1761, 0.9989], ["N", 0.1691, 0.6659, 0.0138], ["N", 0.3423, 0.0033, 0.0126], ["N", 0.1625, 0.164, 0.0124], ["N", 0.3397, 0.4989, 0.0132], ["N", 0.4971, 0.8322, 0.0117], ["N", 0.4992, 0.3339, 0.0128], ["N", 0.6735, 0.671, 0.0139], ["N", 0.8337, 0.0037, 0.0136], ["N", 0.6716, 0.1639, 0.0126], ["N", 0.8266, 0.4983, 0.0135], ["N", 0.0053, 0.832, 0.0128], ["N", 0.0085, 0.3409, 0.0131], ["Ga", 0.1668, 0.6665, 0.0533], ["Ga", 0.3348, 0.0005, 0.0527], ["Ga", 0.1665, 0.1669, 0.0528], ["Ga", 0.3341, 0.4996, 0.053], ["Ga", 0.497, 0.8335, 0.0534], ["Ga", 0.4999, 0.3334, 0.0529], ["Ga", 0.6676, 0.6649, 0.0542], ["Ga", 0.8355, 0.0027, 0.0542], ["Ga", 0.667, 0.1659, 0.0527], ["Ga", 0.8322, 0.4996, 0.0533], ["Ga", 0.0009, 0.8327, 0.0529], ["Ga", 0.0017, 0.3348, 0.0531], ["N", 0.0, 0.5, 0.0665], ["N", 0.1667, 0.8333, 0.0665], ["N", 0.0, 0.0, 0.0665], ["N", 0.1667, 0.3333, 0.0665], ["N", 0.3333, 0.6667, 0.0665], ["N", 0.3333, 0.1667, 0.0665], ["N", 0.5, 0.5, 0.0665], ["N", 0.6667, 0.8333, 0.0665], ["N", 0.5, 0.0, 0.0665], ["N", 0.6667, 0.3333, 0.0665], ["N", 0.8333, 0.6667, 0.0665], ["N", 0.8333, 0.1667, 0.0665], ["Ga", 0.0, 0.5, 0.1068], ["Ga", 0.1667, 0.8333, 0.1068], ["Ga", 0.0, 0.0, 0.1068], ["Ga", 0.1667, 0.3333, 0.1068], ["Ga", 0.3333, 0.6667, 0.1068], ["Ga", 0.3333, 0.1667, 0.1068], ["Ga", 0.5, 0.5, 0.1068], ["Ga", 0.6667, 0.8333, 0.1068], ["Ga", 0.5, 0.0, 0.1068], ["Ga", 0.6667, 0.3333, 0.1068], ["Ga", 0.8333, 0.6667, 0.1068], ["Ga", 0.8333, 0.1667, 0.1068], ["N", 0.1667, 0.6667, 0.1199], ["N", 0.3333, 1.0, 0.1199], ["N", 0.1667, 0.1667, 0.1199], ["N", 0.3333, 0.5, 0.1199], ["N", 0.5, 0.8333, 0.1199], ["N", 0.5, 0.3333, 0.1199], ["N", 0.6667, 0.6667, 0.1199], ["N", 0.8333, 1.0, 0.1199], ["N", 0.6667, 0.1667, 0.1199], ["N", 0.8333, 0.5, 0.1199], ["N", 0.0, 0.8333, 0.1199], ["N", 1.0, 0.3333, 0.1199], ["Ga", 0.1667, 0.6667, 0.1601], ["Ga", 0.3333, 1.0, 0.1601], ["Ga", 0.1667, 0.1667, 0.1601], ["Ga", 0.3333, 0.5, 0.1601], ["Ga", 0.5, 0.8333, 0.1601], ["Ga", 0.5, 0.3333, 0.1601], ["Ga", 0.6667, 0.6667, 0.1601], ["Ga", 0.8333, 1.0, 0.1601], ["Ga", 0.6667, 0.1667, 0.1601], ["Ga", 0.8333, 0.5, 0.1601], ["Ga", 0.0, 0.8333, 0.1601], ["Ga", 1.0, 0.3333, 0.1601], ["N", 0.0, 0.5, 0.1733], ["N", 0.1667, 0.8333, 0.1733], ["N", 0.0, 0.0, 0.1733], ["N", 0.1667, 0.3333, 0.1733], ["N", 0.3333, 0.6667, 0.1733], ["N", 0.3333, 0.1667, 0.1733], ["N", 0.5, 0.5, 0.1733], ["N", 0.6667, 0.8333, 0.1733], ["N", 0.5, 0.0, 0.1733], ["N", 0.6667, 0.3333, 0.1733], ["N", 0.8333, 0.6667, 0.1733], ["N", 0.8333, 0.1667, 0.1733], ["Ga", 0.0, 0.5, 0.2135], ["Ga", 0.1667, 0.8333, 0.2135], ["Ga", 0.0, 0.0, 0.2135], ["Ga", 0.1667, 0.3333, 0.2135], ["Ga", 0.3333, 0.6667, 0.2135], ["Ga", 0.3333, 0.1667, 0.2135], ["Ga", 0.5, 0.5, 0.2135], ["Ga", 0.6667, 0.8333, 0.2135], ["Ga", 0.5, 0.0, 0.2135], ["Ga", 0.6667, 0.3333, 0.2135], ["Ga", 0.8333, 0.6667, 0.2135], ["Ga", 0.8333, 0.1667, 0.2135], ["N", 0.1667, 0.6667, 0.2267], ["N", 0.3333, 1.0, 0.2267], ["N", 0.1667, 0.1667, 0.2267], ["N", 0.3333, 0.5, 0.2267], ["N", 0.5, 0.8333, 0.2267], ["N", 0.5, 0.3333, 0.2267], ["N", 0.6667, 0.6667, 0.2267], ["N", 0.8333, 1.0, 0.2267], ["N", 0.6667, 0.1667, 0.2267], ["N", 0.8333, 0.5, 0.2267], ["N", 0.0, 0.8333, 0.2267], ["N", 1.0, 0.3333, 0.2267], ["H", 0.3333, 1.0, 0.2476], ["H", 0.1667, 0.1667, 0.2476], ["H", 0.3333, 0.5, 0.2476], ["H", 0.5, 0.8333, 0.2476], ["H", 0.6667, 0.6667, 0.2476], ["H", 0.6667, 0.1667, 0.2476], ["H", 0.8333, 0.5, 0.2476], ["H", 0.0, 0.8333, 0.2476], ["H", 1.0, 0.3333, 0.2476], ["O", 0.5245, 0.001, 0.9573], ["O", 0.6466, 0.2301, 0.9059], ["O", 0.2363, 0.8227, 0.745], ["Y", 0.6346, 0.8812, 0.692], ["Ca", 0.2275, 0.6519, 0.874], ["Y", 0.1294, 0.1374, 0.943], ["O", 0.5755, 0.0566, 0.7767], ["O", 0.6468, 0.848, 0.7864], ["Y", 0.3188, 0.5409, 0.6994], ["O", 0.4367, 0.7561, 0.7193], ["O", 0.6722, 0.6632, 0.8898], ["O", 0.1728, 0.1682, 0.8997], ["Ca", 0.9612, 0.9118, 0.6989], ["Ca", 0.1142, 0.1316, 0.7633], ["O", 0.7157, 0.4117, 0.7186], ["O", 0.8575, 0.3626, 0.6688], ["O", 0.7575, 0.3411, 0.6111], ["Y", 0.893, 0.7211, 0.7618], ["Y", 0.3379, 0.5207, 0.8245], ["O", 0.4835, 0.3608, 0.9167], ["O", 0.9483, 0.2699, 0.9045], ["Y", 0.0275, 0.7101, 0.936], ["O", 0.1037, 0.7697, 0.8593], ["O", 0.6623, 0.5742, 0.7694], ["Ca", 0.9806, 0.243, 0.7163], ["O", 0.4198, 0.1027, 0.7192], ["O", 0.3167, 0.9509, 0.9107], ["Ca", 0.8007, 0.8219, 0.9329], ["Ca", 0.0473, 0.7883, 0.6437], ["Ca", 0.6925, 0.5978, 0.7067], ["O", 0.9636, 0.9442, 0.6135], ["O", 0.8711, 0.1637, 0.6165], ["O", 0.9338, 0.7103, 0.7195], ["Y", 0.6868, 0.4725, 0.9395], ["O", 0.412, 0.6946, 0.9026], ["O", 0.8866, 0.2078, 0.9622], ["Y", 0.1924, 0.9849, 0.8812], ["Y", 0.3508, 0.4556, 0.6335], ["Ca", 0.3582, 0.0779, 0.6381], ["O", 0.3128, 0.9426, 0.8086], ["O", 0.9718, 0.5163, 0.964], ["O", 0.6356, 0.2911, 0.9629], ["Y", 0.5291, 0.3574, 0.8736], ["Y", 0.3178, 0.8637, 0.7046], ["Ca", 0.3993, 0.5114, 0.9328], ["O", 0.0853, 0.0743, 0.8413], ["O", 0.2035, 0.8283, 0.9629], ["O", 0.4205, 0.7254, 0.8418], ["O", 0.8398, 0.6742, 0.9606], ["Y", 0.0612, 0.2177, 0.8713], ["O", 0.1406, 0.3269, 0.6151], ["O", 0.9574, 0.9732, 0.963], ["O", 0.3105, 0.2159, 0.614], ["Y", 0.417, 0.8077, 0.6341], ["Y", 0.0453, 0.1197, 0.6398], ["O", 0.1605, 0.4245, 0.8525], ["O", 0.3874, 0.1504, 0.8619], ["Y", 0.8659, 0.6814, 0.8742], ["O", 0.1412, 0.6148, 0.9164], ["O", 0.8326, 0.953, 0.6653], ["O", 0.7322, 0.0909, 0.7124], ["O", 0.558, 0.5285, 0.6157], ["Y", 0.5984, 0.8034, 0.8779], ["Y", 0.7306, 0.0234, 0.756], ["O", 0.4543, 0.4857, 0.7229], ["Ca", 0.6969, 0.4546, 0.6407], ["Y", 0.0822, 0.8105, 0.8162], ["Y", 0.0588, 0.4204, 0.9408], ["Ca", 0.688, 0.144, 0.6388], ["O", 0.738, 0.456, 0.8542], ["O", 0.3228, 0.6291, 0.9619], ["O", 0.8544, 0.7429, 0.8299], ["O", 0.2346, 0.3522, 0.6713], ["Y", 0.5304, 0.916, 0.8155], ["Y", 0.6272, 0.2138, 0.6982], ["Y", 0.3688, 0.0178, 0.7662], ["O", 0.5034, 0.0191, 0.6135], ["O", 0.15, 0.0157, 0.6644], ["O", 0.7081, 0.9381, 0.9123], ["Ca", 0.5282, 0.3612, 0.7497], ["O", 0.8055, 0.6627, 0.667], ["O", 0.096, 0.1231, 0.7179], ["O", 0.7241, 0.8159, 0.7267], ["O", 0.3452, 0.2024, 0.7745], ["O", 0.9887, 0.8504, 0.9064], ["O", 0.7019, 0.9699, 0.8427], ["O", 0.3359, 0.5781, 0.7812], ["O", 0.4606, 0.4201, 0.8323], ["Ca", 0.2933, 0.2012, 0.6946], ["O", 0.2987, 0.61, 0.6131], ["O", 0.8549, 0.5431, 0.9084], ["O", 0.531, 0.2531, 0.663], ["O", 0.1051, 0.4868, 0.7192], ["O", 0.4672, 0.6657, 0.6642], ["Ca", 0.6906, 0.5335, 0.8161], ["O", 0.0106, 0.9188, 0.7828], ["Y", 0.5312, 0.6711, 0.757], ["Ca", 0.162, 0.6098, 0.7624], ["Ca", 0.9811, 0.3957, 0.629], ["Y", 0.3553, 0.7992, 0.9353], ["O", 0.9985, 0.6404, 0.7863], ["Ca", 0.8361, 0.3691, 0.8826], ["Y", 0.7528, 0.7702, 0.6339], ["O", 0.2205, 0.8393, 0.6153], ["O", 0.616, 0.8328, 0.6135], ["Y", 0.9616, 0.5461, 0.6986], ["O", 0.1899, 0.3419, 0.9598], ["O", 0.5015, 0.9599, 0.6711], ["O", 0.9385, 0.1754, 0.7612], ["Ca", 0.3144, 0.1697, 0.8219], ["Ca", 0.8637, 0.9404, 0.8179], ["O", 0.5547, 0.5422, 0.9625], ["Y", 0.7343, 0.1225, 0.9304], ["Y", 0.4541, 0.1477, 0.9332], ["O", 0.3072, 0.1497, 0.9625], ["O", 0.8588, 0.6577, 0.6137], ["O", 0.1547, 0.7095, 0.676]]}, "structure_after_r2scan": {"lattice_angstrom": [[9.567, 5.524, 0.0], [-9.567, 5.524, 0.0], [0.0, 0.0, 48.656]], "sites_fractional": [["Ga", 0.9973, 0.5013, 0.5671], ["Ga", 0.1754, 0.837, 0.5787], ["Ga", 0.9917, 0.9877, 0.5769], ["Ga", 0.1611, 0.3255, 0.5776], ["Ga", 0.3256, 0.6512, 0.5763], ["Ga", 0.3318, 0.1776, 0.5782], ["Ga", 0.5152, 0.5033, 0.5784], ["Ga", 0.6542, 0.8345, 0.5767], ["Ga", 0.4966, 0.0026, 0.5763], ["Ga", 0.6782, 0.3301, 0.5769], ["Ga", 0.8397, 0.6676, 0.5769], ["Ga", 0.8327, 0.1603, 0.5795], ["N", 0.1678, 0.6668, 0.5629], ["N", 0.3327, 0.0084, 0.564], ["N", 0.1571, 0.1599, 0.5637], ["N", 0.3366, 0.4894, 0.5645], ["N", 0.4861, 0.8278, 0.5632], ["N", 0.5099, 0.335, 0.5647], ["N", 0.6724, 0.6737, 0.5641], ["N", 0.8286, 0.9959, 0.5639], ["N", 0.6699, 0.1611, 0.5633], ["N", 0.8314, 0.5013, 0.5612], ["N", 0.0068, 0.8309, 0.5636], ["N", 0.9972, 0.3317, 0.5639], ["Ga", 0.1697, 0.6702, 0.5224], ["Ga", 0.3331, 0.0018, 0.524], ["Ga", 0.1655, 0.1651, 0.5238], ["Ga", 0.3344, 0.498, 0.524], ["Ga", 0.4985, 0.8332, 0.5234], ["Ga", 0.5011, 0.3334, 0.5242], ["Ga", 0.6673, 0.6679, 0.5239], ["Ga", 0.8327, 0.9994, 0.5239], ["Ga", 0.6673, 0.1657, 0.5236], ["Ga", 0.8303, 0.5003, 0.5217], ["Ga", 0.0014, 0.8333, 0.5237], ["Ga", 0.9994, 0.3299, 0.5228], ["N", 0.0, 0.5, 0.5101], ["N", 0.1667, 0.8333, 0.5101], ["N", 0.0, 0.0, 0.5101], ["N", 0.1667, 0.3333, 0.5101], ["N", 0.3333, 0.6667, 0.5101], ["N", 0.3333, 0.1667, 0.5101], ["N", 0.5, 0.5, 0.5101], ["N", 0.6667, 0.8333, 0.5101], ["N", 0.5, 0.0, 0.5101], ["N", 0.6667, 0.3333, 0.5101], ["N", 0.8333, 0.6667, 0.5101], ["N", 0.8333, 0.1667, 0.5101], ["Ga", 0.0, 0.5, 0.4699], ["Ga", 0.1667, 0.8333, 0.4699], ["Ga", 0.0, 0.0, 0.4699], ["Ga", 0.1667, 0.3333, 0.4699], ["Ga", 0.3333, 0.6667, 0.4699], ["Ga", 0.3333, 0.1667, 0.4699], ["Ga", 0.5, 0.5, 0.4699], ["Ga", 0.6667, 0.8333, 0.4699], ["Ga", 0.5, 0.0, 0.4699], ["Ga", 0.6667, 0.3333, 0.4699], ["Ga", 0.8333, 0.6667, 0.4699], ["Ga", 0.8333, 0.1667, 0.4699], ["N", 0.1667, 0.6667, 0.4567], ["N", 0.3333, 1.0, 0.4567], ["N", 0.1667, 0.1667, 0.4567], ["N", 0.3333, 0.5, 0.4567], ["N", 0.5, 0.8333, 0.4567], ["N", 0.5, 0.3333, 0.4567], ["N", 0.6667, 0.6667, 0.4567], ["N", 0.8333, 1.0, 0.4567], ["N", 0.6667, 0.1667, 0.4567], ["N", 0.8333, 0.5, 0.4567], ["N", 0.0, 0.8333, 0.4567], ["N", 1.0, 0.3333, 0.4567], ["Ga", 0.1667, 0.6667, 0.4165], ["Ga", 0.3333, 1.0, 0.4165], ["Ga", 0.1667, 0.1667, 0.4165], ["Ga", 0.3333, 0.5, 0.4165], ["Ga", 0.5, 0.8333, 0.4165], ["Ga", 0.5, 0.3333, 0.4165], ["Ga", 0.6667, 0.6667, 0.4165], ["Ga", 0.8333, 1.0, 0.4165], ["Ga", 0.6667, 0.1667, 0.4165], ["Ga", 0.8333, 0.5, 0.4165], ["Ga", 0.0, 0.8333, 0.4165], ["Ga", 1.0, 0.3333, 0.4165], ["N", 0.0, 0.5, 0.4034], ["N", 0.1667, 0.8333, 0.4034], ["N", 0.0, 0.0, 0.4034], ["N", 0.1667, 0.3333, 0.4034], ["N", 0.3333, 0.6667, 0.4034], ["N", 0.3333, 0.1667, 0.4034], ["N", 0.5, 0.5, 0.4034], ["N", 0.6667, 0.8333, 0.4034], ["N", 0.5, 0.0, 0.4034], ["N", 0.6667, 0.3333, 0.4034], ["N", 0.8333, 0.6667, 0.4034], ["N", 0.8333, 0.1667, 0.4034], ["Ga", 0.0, 0.5, 0.3631], ["Ga", 0.1667, 0.8333, 0.3631], ["Ga", 0.0, 0.0, 0.3631], ["Ga", 0.1667, 0.3333, 0.3631], ["Ga", 0.3333, 0.6667, 0.3631], ["Ga", 0.3333, 0.1667, 0.3631], ["Ga", 0.5, 0.5, 0.3631], ["Ga", 0.6667, 0.8333, 0.3631], ["Ga", 0.5, 0.0, 0.3631], ["Ga", 0.6667, 0.3333, 0.3631], ["Ga", 0.8333, 0.6667, 0.3631], ["Ga", 0.8333, 0.1667, 0.3631], ["N", 0.1667, 0.6667, 0.35], ["N", 0.3333, 1.0, 0.35], ["N", 0.1667, 0.1667, 0.35], ["N", 0.3333, 0.5, 0.35], ["N", 0.5, 0.8333, 0.35], ["N", 0.5, 0.3333, 0.35], ["N", 0.6667, 0.6667, 0.35], ["N", 0.8333, 1.0, 0.35], ["N", 0.6667, 0.1667, 0.35], ["N", 0.8333, 0.5, 0.35], ["N", 0.0, 0.8333, 0.35], ["N", 1.0, 0.3333, 0.35], ["H", 0.3333, 1.0, 0.329], ["H", 0.1667, 0.1667, 0.329], ["H", 0.3333, 0.5, 0.329], ["H", 0.5, 0.8333, 0.329], ["H", 0.6667, 0.6667, 0.329], ["H", 0.6667, 0.1667, 0.329], ["H", 0.8333, 0.5, 0.329], ["H", 0.0, 0.8333, 0.329], ["H", 1.0, 0.3333, 0.329], ["Ga", 0.9961, 0.5057, 0.0014], ["Ga", 0.1735, 0.8344, 0.9997], ["Ga", 0.9935, 0.9938, 0.0002], ["Ga", 0.1703, 0.3387, 0.9991], ["Ga", 0.3306, 0.6618, 0.9994], ["Ga", 0.3297, 0.1668, 0.0006], ["Ga", 0.5043, 0.5045, 0.999], ["Ga", 0.6654, 0.8349, 0.0075], ["Ga", 0.5038, 0.0047, 0.9968], ["Ga", 0.662, 0.3297, 0.9991], ["Ga", 0.8346, 0.6678, 0.9985], ["Ga", 0.8395, 0.1753, 0.9987], ["N", 0.1686, 0.6666, 0.014], ["N", 0.3394, 0.0037, 0.0127], ["N", 0.1603, 0.1662, 0.0126], ["N", 0.3367, 0.4995, 0.0133], ["N", 0.4973, 0.8354, 0.0124], ["N", 0.4975, 0.3345, 0.013], ["N", 0.6711, 0.6708, 0.0139], ["N", 0.8321, 0.0044, 0.0135], ["N", 0.6688, 0.1664, 0.0123], ["N", 0.8252, 0.4988, 0.0135], ["N", 0.0027, 0.832, 0.0127], ["N", 0.0046, 0.3398, 0.0129], ["Ga", 0.1668, 0.6666, 0.0534], ["Ga", 0.3345, 0.0005, 0.0527], ["Ga", 0.166, 0.1673, 0.0529], ["Ga", 0.3336, 0.4994, 0.053], ["Ga", 0.4971, 0.834, 0.0534], ["Ga", 0.4999, 0.3335, 0.0528], ["Ga", 0.6675, 0.665, 0.054], ["Ga", 0.8351, 0.0029, 0.054], ["Ga", 0.6667, 0.1665, 0.0525], ["Ga", 0.8316, 0.4996, 0.0531], ["Ga", 0.0005, 0.8325, 0.0528], ["Ga", 0.0012, 0.3345, 0.0529], ["N", 0.0, 0.5, 0.0665], ["N", 0.1667, 0.8333, 0.0665], ["N", 0.0, 0.0, 0.0665], ["N", 0.1667, 0.3333, 0.0665], ["N", 0.3333, 0.6667, 0.0665], ["N", 0.3333, 0.1667, 0.0665], ["N", 0.5, 0.5, 0.0665], ["N", 0.6667, 0.8333, 0.0665], ["N", 0.5, 0.0, 0.0665], ["N", 0.6667, 0.3333, 0.0665], ["N", 0.8333, 0.6667, 0.0665], ["N", 0.8333, 0.1667, 0.0665], ["Ga", 0.0, 0.5, 0.1068], ["Ga", 0.1667, 0.8333, 0.1068], ["Ga", 0.0, 0.0, 0.1068], ["Ga", 0.1667, 0.3333, 0.1068], ["Ga", 0.3333, 0.6667, 0.1068], ["Ga", 0.3333, 0.1667, 0.1068], ["Ga", 0.5, 0.5, 0.1068], ["Ga", 0.6667, 0.8333, 0.1068], ["Ga", 0.5, 0.0, 0.1068], ["Ga", 0.6667, 0.3333, 0.1068], ["Ga", 0.8333, 0.6667, 0.1068], ["Ga", 0.8333, 0.1667, 0.1068], ["N", 0.1667, 0.6667, 0.1199], ["N", 0.3333, 1.0, 0.1199], ["N", 0.1667, 0.1667, 0.1199], ["N", 0.3333, 0.5, 0.1199], ["N", 0.5, 0.8333, 0.1199], ["N", 0.5, 0.3333, 0.1199], ["N", 0.6667, 0.6667, 0.1199], ["N", 0.8333, 1.0, 0.1199], ["N", 0.6667, 0.1667, 0.1199], ["N", 0.8333, 0.5, 0.1199], ["N", 0.0, 0.8333, 0.1199], ["N", 1.0, 0.3333, 0.1199], ["Ga", 0.1667, 0.6667, 0.1601], ["Ga", 0.3333, 1.0, 0.1601], ["Ga", 0.1667, 0.1667, 0.1601], ["Ga", 0.3333, 0.5, 0.1601], ["Ga", 0.5, 0.8333, 0.1601], ["Ga", 0.5, 0.3333, 0.1601], ["Ga", 0.6667, 0.6667, 0.1601], ["Ga", 0.8333, 1.0, 0.1601], ["Ga", 0.6667, 0.1667, 0.1601], ["Ga", 0.8333, 0.5, 0.1601], ["Ga", 0.0, 0.8333, 0.1601], ["Ga", 1.0, 0.3333, 0.1601], ["N", 0.0, 0.5, 0.1733], ["N", 0.1667, 0.8333, 0.1733], ["N", 0.0, 0.0, 0.1733], ["N", 0.1667, 0.3333, 0.1733], ["N", 0.3333, 0.6667, 0.1733], ["N", 0.3333, 0.1667, 0.1733], ["N", 0.5, 0.5, 0.1733], ["N", 0.6667, 0.8333, 0.1733], ["N", 0.5, 0.0, 0.1733], ["N", 0.6667, 0.3333, 0.1733], ["N", 0.8333, 0.6667, 0.1733], ["N", 0.8333, 0.1667, 0.1733], ["Ga", 0.0, 0.5, 0.2135], ["Ga", 0.1667, 0.8333, 0.2135], ["Ga", 0.0, 0.0, 0.2135], ["Ga", 0.1667, 0.3333, 0.2135], ["Ga", 0.3333, 0.6667, 0.2135], ["Ga", 0.3333, 0.1667, 0.2135], ["Ga", 0.5, 0.5, 0.2135], ["Ga", 0.6667, 0.8333, 0.2135], ["Ga", 0.5, 0.0, 0.2135], ["Ga", 0.6667, 0.3333, 0.2135], ["Ga", 0.8333, 0.6667, 0.2135], ["Ga", 0.8333, 0.1667, 0.2135], ["N", 0.1667, 0.6667, 0.2267], ["N", 0.3333, 1.0, 0.2267], ["N", 0.1667, 0.1667, 0.2267], ["N", 0.3333, 0.5, 0.2267], ["N", 0.5, 0.8333, 0.2267], ["N", 0.5, 0.3333, 0.2267], ["N", 0.6667, 0.6667, 0.2267], ["N", 0.8333, 1.0, 0.2267], ["N", 0.6667, 0.1667, 0.2267], ["N", 0.8333, 0.5, 0.2267], ["N", 0.0, 0.8333, 0.2267], ["N", 1.0, 0.3333, 0.2267], ["H", 0.3333, 1.0, 0.2476], ["H", 0.1667, 0.1667, 0.2476], ["H", 0.3333, 0.5, 0.2476], ["H", 0.5, 0.8333, 0.2476], ["H", 0.6667, 0.6667, 0.2476], ["H", 0.6667, 0.1667, 0.2476], ["H", 0.8333, 0.5, 0.2476], ["H", 0.0, 0.8333, 0.2476], ["H", 1.0, 0.3333, 0.2476], ["O", 0.5168, 0.004, 0.9576], ["O", 0.6251, 0.2239, 0.9043], ["O", 0.2149, 0.812, 0.7451], ["Y", 0.6132, 0.8695, 0.6924], ["Ca", 0.2125, 0.645, 0.8742], ["Y", 0.1265, 0.1424, 0.9427], ["O", 0.5482, 0.0452, 0.778], ["O", 0.6234, 0.8389, 0.7866], ["Y", 0.2957, 0.5315, 0.6994], ["O", 0.416, 0.746, 0.7197], ["O", 0.6635, 0.6571, 0.8963], ["O", 0.1515, 0.1575, 0.8989], ["Ca", 0.9357, 0.8937, 0.699], ["Ca", 0.0825, 0.1152, 0.7633], ["O", 0.6849, 0.3971, 0.7191], ["O", 0.85, 0.352, 0.67], ["O", 0.7561, 0.3435, 0.6111], ["Y", 0.8596, 0.7074, 0.7623], ["Y", 0.3162, 0.5092, 0.8246], ["O", 0.4593, 0.3505, 0.9166], ["O", 0.9258, 0.2591, 0.9032], ["Y", 0.0203, 0.7058, 0.9361], ["O", 0.0802, 0.7577, 0.8597], ["O", 0.6308, 0.5612, 0.7706], ["Ca", 0.9529, 0.2336, 0.7164], ["O", 0.3935, 0.0909, 0.7188], ["O", 0.2992, 0.9507, 0.912], ["Ca", 0.7955, 0.8242, 0.9333], ["Ca", 0.0368, 0.7876, 0.6435], ["Ca", 0.6669, 0.5845, 0.7065], ["O", 0.9556, 0.9424, 0.6142], ["O", 0.8592, 0.1596, 0.6174], ["O", 0.9069, 0.6944, 0.7207], ["Y", 0.6711, 0.4777, 0.9371], ["O", 0.4002, 0.6928, 0.9021], ["O", 0.8693, 0.2022, 0.9615], ["Y", 0.1724, 0.9735, 0.8812], ["Y", 0.3392, 0.4467, 0.6338], ["Ca", 0.3472, 0.073, 0.6384], ["O", 0.281, 0.9308, 0.8086], ["O", 0.9742, 0.5182, 0.9647], ["O", 0.6298, 0.3003, 0.9619], ["Y", 0.5036, 0.3336, 0.8739], ["Y", 0.2969, 0.854, 0.7047], ["Ca", 0.3913, 0.5174, 0.9329], ["O", 0.061, 0.0608, 0.8411], ["O", 0.1964, 0.8256, 0.9632], ["O", 0.4042, 0.7116, 0.8425], ["O", 0.8321, 0.671, 0.9606], ["Y", 0.0398, 0.2061, 0.8705], ["O", 0.1308, 0.3168, 0.6153], ["O", 0.9577, 0.977, 0.9632], ["O", 0.3207, 0.2239, 0.6142], ["Y", 0.4094, 0.8041, 0.6338], ["Y", 0.0214, 0.1124, 0.6415], ["O", 0.1436, 0.4157, 0.8533], ["O", 0.3631, 0.1318, 0.8606], ["Y", 0.8482, 0.6697, 0.8755], ["O", 0.1378, 0.6117, 0.9175], ["O", 0.8132, 0.9428, 0.6657], ["O", 0.706, 0.0787, 0.7132], ["O", 0.5503, 0.528, 0.6164], ["Y", 0.587, 0.7916, 0.8787], ["Y", 0.7038, 0.016, 0.7568], ["O", 0.4281, 0.4761, 0.7233], ["Ca", 0.6868, 0.4504, 0.6402], ["Y", 0.0527, 0.8006, 0.8166], ["Y", 0.0361, 0.4095, 0.9392], ["Ca", 0.6773, 0.1466, 0.6396], ["O", 0.7134, 0.4478, 0.8552], ["O", 0.3426, 0.6481, 0.9627], ["O", 0.8242, 0.7332, 0.8322], ["O", 0.2145, 0.342, 0.6715], ["Y", 0.5062, 0.9012, 0.8161], ["Y", 0.6024, 0.2008, 0.6988], ["Y", 0.342, 0.0055, 0.7666], ["O", 0.496, 0.0156, 0.6138], ["O", 0.1328, 0.0097, 0.6648], ["O", 0.6916, 0.9309, 0.9127], ["Ca", 0.4988, 0.3509, 0.7501], ["O", 0.7898, 0.6547, 0.6678], ["O", 0.0626, 0.1072, 0.7179], ["O", 0.7009, 0.8008, 0.7269], ["O", 0.3144, 0.1878, 0.7742], ["O", 0.974, 0.8407, 0.9068], ["O", 0.6782, 0.9575, 0.8434], ["O", 0.3126, 0.5758, 0.7822], ["O", 0.436, 0.407, 0.8338], ["Ca", 0.2601, 0.1857, 0.6958], ["O", 0.2896, 0.6043, 0.6133], ["O", 0.8492, 0.5314, 0.9086], ["O", 0.5318, 0.2436, 0.6611], ["O", 0.0829, 0.4786, 0.7198], ["O", 0.4509, 0.6565, 0.6649], ["Ca", 0.6643, 0.5231, 0.8171], ["O", 0.979, 0.9045, 0.7835], ["Y", 0.5051, 0.6623, 0.7569], ["Ca", 0.1335, 0.5996, 0.7629], ["Ca", 0.9736, 0.3914, 0.6294], ["Y", 0.3491, 0.8008, 0.935], ["O", 0.9674, 0.6297, 0.7871], ["Ca", 0.8159, 0.3585, 0.8808], ["Y", 0.7401, 0.7624, 0.634], ["O", 0.213, 0.8373, 0.6157], ["O", 0.6072, 0.8268, 0.6136], ["Y", 0.9415, 0.5389, 0.6986], ["O", 0.1776, 0.3462, 0.9595], ["O", 0.4792, 0.9475, 0.6718], ["O", 0.912, 0.1665, 0.7618], ["Ca", 0.2882, 0.1574, 0.8215], ["Ca", 0.8376, 0.9293, 0.818], ["O", 0.544, 0.5394, 0.9628], ["Y", 0.7191, 0.1183, 0.929], ["Y", 0.4429, 0.1464, 0.9341], ["O", 0.2988, 0.1511, 0.9635], ["O", 0.8502, 0.6551, 0.6141], ["O", 0.1304, 0.7022, 0.6768]]}, "definitions": "The barrier for holes is the channel's valence edge less the insulator's, and that for electrons is the insulator's conduction edge less the channel's. By our own rule, the glass's valence edge passes over one filled level for every 20 anions, which in oxides usually puts it 0.2 to 0.7 eV under the highest, and with nitrogen can put it further. Its conduction edge passes over up to as many empty levels that are spread over fewer than ten atoms.", "run_times": ["r²SCAN and HSE06 on the channel's crystal (4 atoms): 11 s on 16 vCPUs (Intel Xeon).", "melt, quench and vibrations of the glass with PET-MAD, 6 runs (99 atoms): 1,922 to 2,424 s each on 4 vCPUs (AMD EPYC).", "r²SCAN relaxation of the glass in the DFT code, 6 runs (99 atoms): 143 to 501 s each on 16 vCPUs (AMD EPYC).", "levels of the glass in the DFT code, once with HSE06 and twice with dielectric-dependent PBE0, 6 runs (99 atoms): 235 to 423 s each on 16 vCPUs (AMD EPYC, Intel Xeon).", "melt and quench of the insulator on the channel with PET-MAD, 10 runs (285 atoms): 767 to 13,696 s each on 16 vCPUs (AMD EPYC, Intel Xeon).", "r²SCAN relaxation of the stack in the DFT code, 10 runs (375 atoms): 377 to 1,070 s each on 16 vCPUs (AMD EPYC, Intel Xeon)."]}